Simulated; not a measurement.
{"formula": "Pd8AgSe2", "space_group": "Cm", "property": "relaxed structure and formation energy", "method": {"name": "r²SCAN", "program": "dft", "known_error": "On alloys and other crystals with few anions or none in our tests, it missed measured formation enthalpies by 0.05 eV per atom and volumes by 1.5% on average. Its competing phases and elements may have used any of our builds. Put on one zero, their energies agreed within 0.13 meV per atom in nine of ten, but about one magnetic run in fifty ended in another state."}, "notes": ["A learned potential took the relaxation's first steps, and DFT finished it. No distortion of lower symmetry was looked for, except any that an order of spins or orbitals brings, so the crystal may be unstable against one.", "The hull is built from a list of measured and predicted phases of these elements, in the same method. Most of those were relaxed by a learned potential and then loosely by DFT, which in a few left the potential's cell as it was.", "In our tests the cohesive energies of 22 transition metals missed by 0.4 eV per atom on average, and a compound carries its elements' errors in proportion.", "The states at the Fermi level are averaged over about 0.1 eV.", "A label such as Pd1 counts that element's sites, in the structure's order.", "The formation energy is relative to fcc Pd (ferromagnetic in r²SCAN, unlike the real metal; the moments lower that metal by about 10 meV per Pd atom), fcc Ag and trigonal Se.", "Our list of phases has no other structure of this formula, so none was compared."], "values": {"formation_energy_eV_per_atom": -0.119, "energy_above_hull_meV_per_atom": 51, "cohesive_energy_eV_per_atom": 3.82, "band_gap_eV": 0.0, "states_at_fermi_level_per_eV_per_atom": 0.53, "unenhanced_sommerfeld_coefficient_mJ_per_K2_per_mol_of_atoms": 1.24, "density_g_per_cm3": 10.48, "volume_Å3_per_atom": 16.1, "magnetic_order": "none", "dimensions_of_bonding": 3, "is_polar": true, "nearest_neighbours_Å": {"Pd–Se": 2.49, "Pd–Ag": 2.73}, "neighbours": {"Pd1": "2 Se at 2.50 Å, 6 Pd (1 at 2.66, 2 at 2.72 and 3 at 2.86 Å) and 2 Ag at 3.01 and 3.31 Å", "Pd2": "2 Se at 2.51 Å, 8 Pd at 2.66 to 2.93 Å and 2 Ag at 2.79 and 3.29 Å", "Pd3": "1 Se at 2.49 Å, 8 Pd at 2.72 to 3.00 Å and 2 Ag at 2.85 and 2.86 Å", "Pd4": "3 Se (1 at 2.49, 1 at 2.54 and 1 at 2.99 Å), 8 Pd at 2.80 to 3.12 Å and 1 Ag at 2.91 Å", "Pd5": "2 Se at 2.50 and 2.57 Å, 1 Ag at 2.73 Å and 8 Pd at 2.80 to 3.12 Å [1 more Se at 3.22 Å]", "Ag": "12 Pd at 2.73 to 3.31 Å", "Se": "8 Pd (7 at 2.49 to 2.57 and 1 at 2.99 Å)"}, "lowest_mixture_of_other_formulas": [{"formula": "Pd4Se", "space_group": "P-42_1c", "share_of_atoms": 0.707, "formation_energy_eV_per_atom": -0.174, "structure_is_from": "the Materials Project"}, {"formula": "PdAg", "space_group": "R-3m", "share_of_atoms": 0.182, "formation_energy_eV_per_atom": -0.076, "structure_is_from": "the Materials Project"}, {"formula": "Pd7Se4", "space_group": "P2_12_12", "share_of_atoms": 0.111, "formation_energy_eV_per_atom": -0.302, "structure_is_from": "the Materials Project"}], "energy_above_that_mixture_meV_per_atom": 51}, "structure": {"cell": {"a": 6.851, "b": 12.561, "c": 4.885, "beta": 122.59}, "sites": [["Pd", "2a", 0, 0, 0], ["Pd", "2a", 0.2224, 0, 0.6901], ["Pd", "4b", 0.1036, 0.3846, 0.7403], ["Pd", "4b", 0.3928, 0.1986, 0.0622], ["Pd", "4b", 0.4224, 0.3251, 0.5763], ["Ag", "2a", 0.6527, 0, 0.2769], ["Se", "4b", 0.1873, 0.1588, 0.3554]], "relaxed_in": "r²SCAN", "before_relaxation": {"source": "a calculated one from the Alexandria database", "space_group": "Cm", "cell": {"a": 6.904, "b": 12.777, "c": 4.922, "beta": 123.12}, "sites": [["Pd", "2a", 0, 0, 0], ["Pd", "2a", 0.2188, 0, 0.687], ["Pd", "4b", 0.1037, 0.3833, 0.7493], ["Pd", "4b", 0.3911, 0.1979, 0.066], ["Pd", "4b", 0.418, 0.3246, 0.5744], ["Ag", "2a", 0.6489, 0, 0.2831], ["Se", "4b", 0.1838, 0.1583, 0.3543]]}}, "notes_on_the_results": {"notes": ["Through their 2 Se, Pd1, Pd2 and Pd5 each share an edge with 1 Pd, and corners with 12 Pd (Pd–Se–Pd 60 to 162°). Through its 1 Se, Pd3 shares corners with 7 Pd (Pd–Se–Pd 62 to 147°). Through its 3 Se, Pd4 shares an edge with 1 Pd, and corners with 19 Pd (Pd–Se–Pd 60 to 162°). That count leaves out Ag.", "No lower state came from starting with parallel spins."]}, "run_times": {"relaxation_and_ground_state": ["The learned potential PET-MAD, first guess at the structure, which DFT may not use (11 atoms): 9 s on 4 vCPUs (Intel Xeon).", "r²SCAN single point, 2 runs (11 atoms): 38 s (63 k-points, spin-polarised) and 41 s (168 k-points, light settings) on 4 vCPUs (Intel Xeon).", "r²SCAN single point, 3 runs (11 atoms): from 18 s (168 k-points, spin-polarised, light settings) to 35 s (480 k-points) on 16 vCPUs (Intel Xeon), summing to 79 s.", "r²SCAN relaxation (11 atoms, 216 k-points, 6 steps): 18 s on 16 vCPUs (AMD EPYC).", "r²SCAN single point with band energies (11 atoms, 240 k-points, bands at 382 k-points): 61 s on 16 vCPUs (Intel Xeon).", "Together these used 48 vCPU-minutes."]}}